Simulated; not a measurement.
{"formula": "FeCO3", "space_group": "R-3c", "property": "how the gap and the moments change with volume and pressure", "method": {"name": "a calculation under pressure, starting from the crystal as relaxed in r²SCAN+rVV10", "program": "our DFT code", "run_in": "r²SCAN+rVV10", "as_run": ["Our DFT code calculated the response to pressure, in r²SCAN+rVV10."], "in_general": "The crystal is held at 2% less and more volume, or 1% if its gap is narrow, with its shape and atoms relaxed, in the ground state's own method and magnetic order. The gap is that method's own, and not a hybrid's. No slope counts where the two sides differ widely, as when another band edge or spin state takes over. Our DFT code or VASP gives each cell's forces, stress, moments and levels. Our DFT code relaxes the atoms, and our own scripts do so for VASP, whose stress they correct for its cutoff. They also choose the cells and take differences."}, "structure": {"cell": {"a": 4.669, "c": 15.136}, "sites": [["Fe", "6b", 0, 0, 0], ["C", "6a", 0, 0, 0.25], ["O", "18e", 0.2755, 0, 0.25]], "relaxed_in": "r²SCAN+rVV10", "starting_structure": "a measured one from the Crystallography Open Database"}, "values": {"gap's_slope_with_the_logarithm_of_the_volume_in_eV": 1.99, "gap's_slope_with_pressure_in_meV_per_GPa": -15.9, "least_direct_gap's_slope_with_the_logarithm_of_the_volume_in_eV": 1.73, "growth_of_the_moments_for_1%_more_volume_in_%": 0.1, "bulk_modulus_under_hydrostatic_pressure_in_GPa": 125}, "notes_on_the_results": {"notes": ["Our DFT code calculated the response to pressure, in r²SCAN+rVV10.", "Under pressure: with 2% less and more volume (steps of 0.02 in ln V), and the shape and atoms relaxed, in the same magnetic order, the pressure changes by +2.62 and −2.39 GPa, which is a bulk modulus of 125 GPa. Each 1% of volume changes a by 0.20% and c by 0.59%.", "The r²SCAN+rVV10 gap changes by −41 meV when squeezed and by +38 meV when stretched, so dE/d ln V is 1.99 eV and dE/dP is −15.9 meV per GPa.", "The least direct gap changes by −36 meV when squeezed and by +34 meV when stretched, so its dE/d ln V is 1.73 eV and its dE/dP is −13.8 meV per GPa.", "The integral of the spin density's size, which is 0.77 μB per atom, changes by −0.21% when squeezed and by +0.19% when stretched, so d ln m/d ln V is 0.10."]}, "run_times": {"this_calculation": ["Our DFT code, r²SCAN+rVV10 relaxation in a fixed cell, 7 runs (20 atoms, 210 k-points, spin-polarised): from 68 s (1 step) to 7.4 min (7 steps) on 16 vCPUs (AMD EPYC), summing to 25 min.", "Our DFT code, r²SCAN+rVV10 single point, 3 runs (10 atoms, 400 k-points, spin-polarised): 28 to 36 s each on 16 vCPUs, summing to 95 s.", "Our DFT code, r²SCAN+rVV10 single point with band energies, 3 runs (10 atoms, 400 k-points, bands at 156 k-points, spin-polarised): 31 to 42 s each on 16 vCPUs (AMD EPYC), summing to 1.9 min.", "Together these used 7.7 vCPU-hours."]}}